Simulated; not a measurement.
{"formula": "VO", "space_group": "Pmmn", "property": "sound speeds, the Debye temperature, and rough estimates of the thermal conductivity", "method": {"name": "Christoffel's equation for sound, starting from the crystal as relaxed in optB88-vdW", "program": "VASP 6.6.1", "in_general": "The elastic constants, from strained cells in the ground state's own method, give the speeds and the Debye temperature. Cahill's model gives the conductivity of a glass, and Slack's formula a rough one for the crystal, with no scattering calculated and the anharmonicity guessed from Poisson's ratio. In our test on 51 measured crystals, with r²SCAN's elastic constants, Slack's was typically off by a factor of 2.6, either way. The ground state's own program gives the stresses. Our own scripts fit the elastic constants to them, and apply the published formulas.", "caveats": ["Real VO has many of both its V and its O sites empty. This is the ideal structure, with none empty."]}, "structure": {"origin_choice": 2, "cell": {"a": 3.176, "b": 4.175, "c": 2.855}, "sites": [["V", "2a", 0.25, 0.25, 0.1876], ["O", "2b", 0.25, 0.75, 0.305]], "relaxed_in": "optB88-vdW", "starting_structure": "a calculated one from the Materials Project"}, "values": {"longitudinal_sound_speed_of_a_polycrystal_in_km/s": null, "shear_sound_speed_of_a_polycrystal_in_km/s": null, "Debye_mean_of_the_sound_speeds_in_km/s": null, "highest_sound_speed_in_any_direction_in_km/s": null, "lowest_sound_speed_in_any_direction_in_km/s": null, "acoustic_impedance_of_a_polycrystal_in_MRayl": null, "Debye_temperature_from_the_elastic_constants_in_K": null, "least_lattice_thermal_conductivity_at_300_K_by_Cahill's_model_in_W/(m_K)": null, "lattice_thermal_conductivity_at_300_K_by_Slack's_formula_in_W/(m_K)": null}, "notes_on_the_results": {"notes": ["Sound, from the elastic constants by VASP's optB88-vdW: there are no speeds to give.", "Elastic constants in GPa (atoms relaxed under strains of about 1%, x along a and y in the plane of a and b): C₁₁ = 399, C₁₂ = 28.6, C₁₃ = 211, C₂₂ = 429, C₂₃ = 77.9, C₃₃ = 269, C₄₄ = −16.9, C₅₅ = 208, C₆₆ = 15.3.", "The crystal is mechanically unstable, and has no moduli: the strain ε₄ lowers its energy."]}, "run_times": {"this_calculation": ["The learned potential PET-OMat, finite-difference Hessian to precondition DFT's relaxation, 7 runs (8 atoms): 9 to 12 s each on 4 vCPUs (Intel Xeon), summing to 73 s.", "VASP, optB88-vdW relaxation in a fixed cell for the elastic constants, 7 runs (8 atoms, 630 k-points, spin-polarised): from 4.1 min (2 steps) to 11 min (5 steps) on 16 vCPUs, summing to 51 min.", "Together these used 14 vCPU-hours."]}}